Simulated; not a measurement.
{"formula": "ReSe2Cl12", "space_group": "Fdd2", "property": "altermagnetism and spin splitting", "method": {"name": "r²SCAN+rVV10", "program": "dft", "known_error": "Its classing of a given order agreed with a second analysis for all 137 antiferromagnets in our tests, and r²SCAN overstated the largest splitting by 40% in the one metal that we set against photoemission (Yang et al., arXiv:2405.12575)."}, "notes": ["These values belong to the calculated collinear order, which may well not be the real one, and another order would have others.", "In the calculated order, spins are opposed in all of the Re–Re pairs at 6.79 Å and in none at 8.47 Å. The real crystal's pattern can be another.", "The remaining notes are on the crystal's structure and ground state.", "Without a U, the gap in r²SCAN+rVV10 of a compound with moments on an open d shell can be several times too narrow.", "With spin–orbit coupling a gap in r²SCAN+rVV10 is usually too narrow, so it needn't be nearer the real one than the gap without.", "The magnetic orders were compared without spin–orbit coupling, which is strong on Re, and can change which is lowest.", "r²SCAN+rVV10 can choose the wrong magnetic order, or give one to a crystal that really has none."], "caution": "Some of these results are doubtful; see the notes after them.", "structure": {"cell": {"a": 11.461, "b": 12.486, "c": 21.237}, "sites": [["Re", "8a", 0, 0, 0], ["Se", "16b", 0.0083, 0.2211, 0.5831], ["Cl", "16b", 0.1152, 0.1655, 0.5043], ["Cl", "16b", 0.1184, 0.1545, 0.9995], ["Cl", "16b", 0.1216, 0.1609, 0.6587], ["Cl", "16b", 0.1184, 0.4236, 0.5795], ["Cl", "16b", 0.1211, 0.4065, 0.0796], ["Cl", "16b", 0.1203, 0.4195, 0.4237]], "relaxed_in": "r²SCAN+rVV10", "starting_structure": "a measured one from the Crystallography Open Database"}, "values": {"is_altermagnet": true, "largest_spin_moment_within_a_sphere_μB": 1.75, "wave_type": "d", "mean_splitting_in_the_top_1_eV_of_filled_states_eV": 0.027, "mean_splitting_in_the_bottom_1_eV_of_empty_states_eV": 0.02, "largest_splitting_in_those_filled_states_eV": 0.089, "is_clearly_below_other_sorts_of_order": false, "best_other_order_less_best_altermagnet_meV_per_magnetic_atom": -0.2}, "ground_state": {"method": "r²SCAN+rVV10", "program": "dft", "energy_above_hull_meV_per_atom": 0, "magnetic_order": "antiferromagnetic"}, "notes_on_the_results": {"notes": ["It is an altermagnet, of d-wave type. No translation or inversion takes one spin's atoms to the other's, but a glide reflection does. So the two spins' bands are split, with a sign that changes across two surfaces through Γ. Of the orders that were searched, the best that isn't an altermagnet lies within 0.5 meV per Re of it, which is too close to rank. That compares the best order of each sort on the structure and k-points of the search's rougher runs, and so leaves out what each gains by relaxing. An order that alternates from cell to cell is no altermagnet. For each of the 4 distinct ways to double the cell, the one that is most like this order was also run, with no atom moved from this order's own relaxed structure. The lowest of those, which alternates across the (100) planes, lies within 0.5 meV per Re of it, which is too close to rank. The energy that is given for the best other order counts the lowest of the doubled cells too.", "The splittings leave out spin–orbit coupling, and are between each band and the same band of the other spin at its k-point. A mean splitting is over a mesh of 251 k-points that is skewed to keep off the planes where symmetry allows no splitting. The largest splitting found in the top 1 eV of the filled states is 0.089 eV, between −0.20 and −0.11 eV from the valence top, at a point near k = (0.41, 0.57, 0.06). Bands are paired in order of energy, which understates a splitting where they cross. Here k is in the reciprocal axes of the conventional cell. Spin–orbit coupling can quench or turn the moments of Re, so the real order is unsure.", "The remaining notes are on the crystal's structure and ground state.", "The ground state's band edges weren't searched for again with spin–orbit coupling, so its gap with that may be too wide."]}, "run_times": {"this_property": ["r²SCAN+rVV10 single point with band energies (30 atoms, 63 k-points, bands at 125 k-points, spin-polarised): 3.5 min on 16 vCPUs (Intel Xeon).", "r²SCAN+rVV10 single point, 5 runs (spin-polarised): from 69 s to 2.7 min (both of those: 60 atoms, 32 k-points) on 16 vCPUs, summing to 8.2 min.", "Together these used 3.1 vCPU-hours."]}}